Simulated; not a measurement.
{"formula": "TaNb2W", "space_group": "P4/mmm", "property": "optical response and colour of a metal", "method": {"name": "r²SCAN", "program": "dft", "known_error": "In our tests on 21 metals, its reflectance near 633 nm missed the measured one by 4 percentage points in the median, but by 19 to 28 in copper, TiN and AuAl₂, and in an earlier test by 38 in VN."}, "notes": ["The spectrum is that of independent particles, without local fields or spin–orbit coupling. The free electrons' damping isn't calculated, but taken as 0.1 eV. The transitions between bands are smeared by 0.1 eV, and their lifetimes, which would smooth peaks and dips, are left out.", "A reflectance is a flat surface's at normal incidence, and the colour is that of its mirror reflection in daylight. They and ε are means over polarisations. The film is free-standing and has that mean ε, and the sunlight is AM1.5G. The sphere is far smaller than the wavelength, and a value for a range is a mean over photon energy.", "The lowest plasmon is taken as the first energy at which ε₁ rises through zero with an ε₂ under 2, or under 5 if that zero is sharp. The strongest peak of energy loss can lie far higher. Over 8 eV ε₁ often grazes zero, so the plasmon can be many eV wide, and another zero could have counted. Its energy hasn't been tested against measurement."], "caution": "The crystal's structure or ground state is in some doubt; see the notes after the results.", "structure": {"cell": {"a": 4.616, "c": 3.263}, "sites": [["Ta", "1a", 0, 0, 0], ["Nb", "2e", 0, 0.5, 0.5], ["W", "1c", 0.5, 0.5, 0]], "relaxed_in": "r²SCAN", "starting_structure": "a calculated one from the Alexandria database"}, "values": {"unscreened_plasma_energy_of_free_electrons_eV": 8.35, "least_unscreened_plasma_energy_over_polarisations_eV": 8.26, "polarisation_of_plasmon_and_onset": "none, as they are those of the mean ε", "lowest_plasmon_eV": 14.17, "interband_onset_eV": null, "reflectance_percent": {"450 nm": 53, "550 nm": 54, "633 nm": 54, "650 nm": 54}, "permittivity_at_633_nm": {"ε1": -0.31, "ε2": 20}, "interband_ε2": {"0.5 eV": 36, "0.75 eV": 11, "1 eV": 8.2, "1.25 eV": 9.7, "1.5 eV": 13, "2 eV": 20, "3 eV": 20, "5 eV": 21}, "plasmonic_quality_−ε1/ε2_at_633_nm": 0.02, "colour_CIELAB": {"L*": 78, "a*": 1, "b*": 0, "C*": 1}, "sunlight_absorbed_by_an_opaque_piece_percent": 33, "daylight_through_a_10_nm_film_percent": 21, "width_of_hyperbolic_range_eV": 0.0, "absorption_of_a_small_sphere_in_water_um2_per_um3": {"400 to 700 nm": 13, "700 to 1350 nm": 5.3}, "mean_interband_ε2_from_800_to_2500_nm": 12}, "ground_state": {"method": "r²SCAN", "program": "dft", "energy_above_hull_meV_per_atom": 51, "magnetic_order": "none"}, "notes_on_the_results": {"notes": ["The free electrons' plasma energy is 8.35 eV (8.3 across c and 8.5 along c). The mean ε₁ first rises through zero at 2.20 eV, but with an ε₂ of 20 that is too damped to count as a plasmon. The lowest zero that is sharp, or has little loss, is the plasmon at 14.17 eV.", "Up to 8 eV, the mean ε₂ of the transitions between bands has local peaks of 20 at 2.8 eV and 22 at 5.3 eV. It is already over 1 at 0.3 eV, the lowest energy that is looked at, so no onset is given. A clear window, in which it stays under 1 just above the plasmon, is looked for only where the plasmon lies under 5 eV.", "Between 0.5 and 5 eV, a small sphere of it in water absorbs with its most prominent peak at 4.00 eV, where its cross-section for each volume is 29 μm² per μm³ and ε is 1.0 + 13i for the polarisation that absorbs most. The sphere's plasmon needs ε₁ near −3.5 and a small ε₂.", "From 2.80 eV to 2.94 eV, ε₁ is negative for one polarisation and positive for another, and that is the widest of several such stretches. But to count as hyperbolic it has to be larger in size than ε₂ in both, and no such range is 0.05 eV wide. Within that stretch it comes nearest at 2.90 eV, where ε is 0.37 + 20i across c and −0.37 + 20i along c.", "The remaining notes are on the crystal's structure and ground state.", "Another structure of this formula, one from OQMD in space group F-43m, lies 32 meV per atom below the crystal."]}, "run_times": {"this_property": ["r²SCAN single point with independent-particle optics (4 atoms, 882 k-points, 441-point k-mesh for the optics, 70 bands, k·p interpolation between the k-points): 56 s on 4 vCPUs (Intel Xeon)."]}}